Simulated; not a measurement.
{"formula": "CsLi2P", "space_group": "R-3m", "property": "spin–orbit splittings at the band edges", "method": {"name": "r²SCAN with spin–orbit coupling", "program": "dft", "known_error": "In our tests on 11 semiconductors with no atom heavier than tellurium, r²SCAN's split-off energies were typically 5% under the measured ones (in Carrier and Wei, arXiv:cond-mat/0403409), while its gaps are usually too narrow, and its spin splittings have had only one test against measurement (Sakano et al., arXiv:1205.3005)."}, "notes": ["The bands, and so the gap, were made self-consistent with spin–orbit coupling, with no atom moved.", "The crystal has an inversion, which with time reversal keeps every level twofold, so no band's spins are split."], "caution": "The crystal's structure or ground state is in some doubt; see the notes after the results.", "structure": {"cell": {"a": 4.345, "c": 18.404}, "sites": [["Cs", "3a", 0, 0, 0], ["Li", "6c", 0, 0, 0.1795], ["P", "3b", 0, 0, 0.5]], "relaxed_in": "r²SCAN+rVV10", "starting_structure": "a calculated one from the Alexandria database"}, "values": {"r²SCAN_gap_without_the_coupling_eV": 1.02, "r²SCAN_gap_with_the_coupling_eV": 1.0, "valence_top_at": "Γ", "conduction_bottom_at": "Γ", "valence_spin_splitting_meV": 0, "valence_spin_splitting_coefficient_α_eV_Å": 0, "conduction_spin_splitting_meV": 0, "conduction_spin_splitting_coefficient_α_eV_Å": 0}, "ground_state": {"method": "r²SCAN+rVV10", "program": "dft", "energy_above_hull_meV_per_atom": 0, "magnetic_order": "none"}, "notes_on_the_results": {"notes": ["Without the coupling, neither edge is a threefold level that lies clear of the other bands, so no split-off energy is given.", "The remaining notes are on the crystal's structure and ground state.", "At its size, the gap in r²SCAN+rVV10 is typically 20 to 40% too narrow, by our tests, and can be under half the real one."]}, "run_times": {"this_property": ["r²SCAN single point, 2 runs (4 atoms): 5 s (108 k-points) and 7 s (392 k-points) on 4 vCPUs (Intel Xeon).", "r²SCAN single point with band energies, 2 runs (4 atoms, 108 k-points): 7 s (bands at 13 k-points) and 8 s (bands at 90 k-points) on 4 vCPUs (Intel Xeon).", "r²SCAN+SOC single point with band energies (4 atoms, 108 k-points, with a search for the band edges over many further k-points): 6 s on 16 vCPUs (Intel Xeon).", "Together these used 3.4 vCPU-minutes."]}}